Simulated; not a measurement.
{"formula": "MnFeGe", "space_group": "P-3m1", "property": "magnetic moments under pressure", "method": {"name": "r²SCAN, from cells of slightly less and more volume with the shape and atoms relaxed, at 0 K", "program": "dft", "known_error": "In our tests of r²SCAN on three strongly magnetic metals, the net moment's fall with pressure was within 12% of the measured one in two of them, but three times too small in YFe₂, and in 29 crystals whose d ln m/d ln V was 1 or more, another meta-GGA found no magnetic order in half, and typically differed by a factor of two in the rest."}, "notes": ["r²SCAN can give V, Cr or Mn moments that are too large, or that the real metal lacks, and may then make it far too soft. In one test, on ten metals in which a third or more of the atoms were of those elements and had at least 1 μB, three bulk moduli were 24 to 43% below the measured ones, and the rest within 18%.", "The remaining notes are on the crystal's structure and ground state.", "r²SCAN puts the magnetic metals Cr, Fe and Co too low in energy beside many of their compounds, so one that has been made can seem unstable, most of all where that element is among its competing phases.", "r²SCAN can give a metal moments that are too large, or that the real one lacks, and can choose the wrong order.", "r²SCAN's large moments on Mn made several metals' volumes over 5% too large in our tests."], "caution": "The crystal's structure or ground state is in some doubt; see the notes after the results.", "values": {"log_moment_slope_with_log_volume": 1.36, "hydrostatic_bulk_modulus_GPa": 86.8}, "structure": {"cell": {"a": 4.133, "c": 5.323}, "sites": [["Mn", "1a", 0, 0, 0], ["Mn", "1b", 0, 0, 0.5], ["Fe", "2d", "1/3", "2/3", 0.2015], ["Ge", "2d", "1/3", "2/3", 0.7387]], "relaxed_in": "r²SCAN", "starting_structure": "a calculated one from the Open Quantum Materials Database"}, "ground_state": {"method": "r²SCAN", "program": "dft", "energy_above_hull_meV_per_atom": 97, "magnetic_order": "ferrimagnetic"}, "notes_on_the_results": {"notes": ["With 2% less and more volume (steps of 0.02 in ln V), and the shape and atoms relaxed, in the same magnetic order, the pressure changes by +1.81 and −1.66 GPa, which is a bulk modulus of 86.8 GPa. Each 1% of volume changes a by 0.17% and c by 0.66%.", "The integral of the spin density's size, which is 1.95 μB per atom, changes by −2.92% when squeezed and by +2.54% when stretched, so d ln m/d ln V is 1.36. The net moment changes by −0.087 and +0.070 μB per formula unit.", "The remaining notes are on the crystal's structure and ground state.", "The crystal's relaxation began in space group P6_3/mmc with 6 atoms in the primitive cell, and didn't keep that symmetry.", "The crystal lies 97 meV per atom above another structure of this formula, one built by analogy with a form of MnNiGe, in space group Pnma.", "Against the structure on which the magnetic orders were first compared, the lowest one's relaxation strains the crystal by up to 1.3% and shifts atoms by up to 0.26 Å."]}, "run_times": {"this_property": ["r²SCAN relaxation in a fixed cell, 5 runs (6 atoms, 1,152 k-points, spin-polarised): from 29 s (1 step) to 64 s (3 steps) on 16 vCPUs, summing to 3.8 min."]}}